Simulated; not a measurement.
{"formula": "SrN", "space_group": "C2/m", "property": "electric field gradients and quadrupole couplings", "method": {"name": "r²SCAN", "program": "dft", "known_error": "In our tests on 74 crystals, none a known magnet or with a U, 83 quadrupole couplings lay typically 10% from the measured ones, but small ones can be far off, and in four salts with nearly degenerate d orbitals Fe's Mössbauer splittings were mostly 1.6 to 3 times too large."}, "notes": ["The gradients are for atoms at rest. Vzz is the tensor's principal value of largest size. A coupling is the size of eQVzz/h, for the isotope's tabulated quadrupole moment Q (Stone, IAEA, INDC(NDS)-0833, 2021). A site's number counts its element's sites in the structure's order.", "The gradients are those of the magnetic state, whose order, uneven filling of the orbitals or slight distortion can give a site a gradient or an asymmetry that the structure's symmetry forbids. Where it makes a site's atoms differ, the largest is given. An NQR line leaves out the hyperfine field of that order, which would split it.", "The remaining notes are on the crystal's structure and ground state.", "r²SCAN can choose the wrong magnetic order, or give one to a crystal that really has none."], "caution": "Some of these results are doubtful; see the notes after them.", "values": {"sites": {"Sr1": {"Vzz_1e21_V_per_m2": 4.38, "asymmetry": 0.08, "isotope": "87Sr", "quadrupole_coupling_size_MHz": 32.3, "highest_NQR_line_MHz": 5.38}, "Sr2": {"Vzz_1e21_V_per_m2": -8.8, "asymmetry": 0.85, "isotope": "87Sr", "quadrupole_coupling_size_MHz": 64.9, "highest_NQR_line_MHz": 10.2}, "N1": {"Vzz_1e21_V_per_m2": 1.24, "asymmetry": 0.12, "Vzz_axis": "at 64° to its shortest bond (to Sr)", "isotope": "14N", "quadrupole_coupling_size_MHz": 0.613, "highest_NQR_line_MHz": 0.478}, "N2": {"Vzz_1e21_V_per_m2": -1.24, "asymmetry": 0.27, "Vzz_axis": "at 18° to its shortest bond (to N)", "isotope": "14N", "quadrupole_coupling_size_MHz": 0.614, "highest_NQR_line_MHz": 0.503}}}, "structure": {"cell": {"a": 13.495, "b": 3.79, "c": 6.704, "beta": 94.39}, "sites": [["Sr", "4i", 0.144, 0, 0.4114], ["Sr", "4i", 0.3459, 0, 0.1121], ["N", "4i", 0.2545, 0, 0.7515], ["N", "4i", 0.4781, 0, 0.4156]], "relaxed_in": "r²SCAN", "starting_structure": "a measured one from the Crystallography Open Database"}, "ground_state": {"method": "r²SCAN", "program": "dft", "energy_above_hull_meV_per_atom": 0, "magnetic_order": "antiferromagnetic"}, "notes_on_the_results": {"notes": ["By Löwdin's projections, N1's p orbital along the axis of Vzz holds 1.38 electrons, and the two across it 1.41 each on average; N2's p orbital along the axis of Vzz holds 1.23 electrons, and the two across it 1.27 each on average. These counts move charge from anions to cations, so they compare only between sites with like neighbours, and to about 0.03 electron. So small an imbalance says little about the gradient.", "Where the asymmetry is near 1, Vzz's sign and axis say little.", "The remaining notes are on the crystal's structure and ground state.", "Where a spin is spread over several atoms, as here, the gap in r²SCAN was typically about half of HSE06's in our tests."]}, "run_times": {"this_property": ["r²SCAN single point with electric field gradients (16 atoms, 120 k-points, spin-polarised): 15 s on 16 vCPUs (AMD EPYC).", "r²SCAN single point (16 atoms, 120 k-points, spin-polarised): 25 s on 16 vCPUs (AMD EPYC).", "Together these used 11 vCPU-minutes."]}}